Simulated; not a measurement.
{"material": "amorphous Hf₀.₉Y₀.₁O₁.₁₉N₀.₅₁ on 4H-SiC", "family": "amorphous insulators on GaN and silicon carbide", "design": {"channel": "4H-SiC", "host": "Hf", "guest": "Y", "share": 0.1, "nitrogen": 0.3}, "what": "one periodic stack of amorphous Hf₀.₉Y₀.₁O₁.₁₉N₀.₅₁ and 4H-SiC(0001), with two interfaces", "formula": "Hf33Y4C120H24N22O51Si120", "method": "Quenched from the melt with the learned potential PET-MAD, and partly relaxed in r²SCAN with the channel's inner planes held. The barriers use this stack's line-up, HSE06 edges for the channel, and dielectric-dependent PBE0 edges for the vibrating glass. The channel is two mirrored halves, whose backs are capped with hydrogen and face each other across a gap.", "check_against_measurements": {"summary": "Barriers for holes were compared with 18 photoemission values from three groups, mostly of simple oxides on GaN. A change of insulator within one group's values was 0.63 eV off, against 1.03 eV for predicting no change, but among the metal oxides alone it was hardly better than predicting no change. Barriers for electrons failed the same check (1.6 eV off, no better than no change), and oxynitrides, the interface's own dipole and the other properties are unchecked.", "properties": {"barrier for holes": {"bar": "missed, with an error in a change of 0.63 eV, where 0.5 was allowed and predicting no change gives 1.03", "least_change_taken_as_resolved": "0.65 eV"}}, "failed": {"barrier for electrons": "an error in a change of 1.63 eV, against a bar of 0.50 and 1.60 for predicting no change"}}, "known_limit": "Against 12 measured cases on GaN and SiC, ten of this method's conduction edges were within about 0.8 eV, as often high as low. MgO's was about 3 eV too low, and that of an oxide of Al and Ti 1.5 eV too high. So a change in the barrier for electrons between insulators was no better than predicting none.", "caveats": ["By our own rule, a cell is partly crystallised if its cations' strongest Bragg peak is over half a perfect crystal's. Glassy ones have 0.15 to 0.4 of it, and some lie between.", "The hybrid's gaps of these glasses can miss those of real films by about 2 eV either way. Silica's is 9.9 eV against a measured 8.9 (Afanas'ev and Stesmans, 2000), and MgO's barriers on GaN are 2.3 eV for holes and 0.1 for electrons, against a measured 1.2 and 2.8 (Supardan and colleagues, 2019)."], "against_photoemission": "This very pair wasn't compared. In the check's HfO₂ on 4H-SiC, the insulator's conduction edge over the channel's valence edge is 0.23 eV above one group's measured value, and the barrier for holes is 0.57 eV above one group's measured value. Nitrogen moves the valence edge, and this design may miss by another amount.", "quench_ps": 13.8, "partly_crystallised": false, "strongest_bragg_peak_of_the_cations": 0.386, "barriers_ev": {"electrons": 0.213, "holes": 0.966}, "r2scan_gap_at_one_k_point_ev": 2.123, "largest_force_left_ev_angstrom": 0.053, "structure_from_learned_potential": {"lattice_angstrom": [[9.228, 5.328, 0.0], [-9.228, 5.328, 0.0], [0.0, 0.0, 44.394]], "sites_fractional": [["Si", 0.9984, 0.5028, 0.6161], ["Si", 0.1642, 0.8376, 0.6178], ["Si", 0.9977, 0.0042, 0.6161], ["Si", 0.1637, 0.3347, 0.6201], ["Si", 0.3288, 0.6701, 0.6187], ["Si", 0.3313, 0.1704, 0.6178], ["Si", 0.4981, 0.5036, 0.6187], ["Si", 0.662, 0.8338, 0.6176], ["Si", 0.5002, 0.0034, 0.6153], ["Si", 0.6665, 0.337, 0.6167], ["Si", 0.8288, 0.667, 0.6158], ["Si", 0.8302, 0.1714, 0.6163], ["C", 0.1654, 0.6715, 0.6031], ["C", 0.3324, 0.0035, 0.6035], ["C", 0.1653, 0.1705, 0.6034], ["C", 0.3298, 0.502, 0.6047], ["C", 0.4972, 0.8342, 0.6032], ["C", 0.4987, 0.3362, 0.604], ["C", 0.6636, 0.6695, 0.603], ["C", 0.8291, 0.0017, 0.6037], ["C", 0.665, 0.1705, 0.6022], ["C", 0.831, 0.5019, 0.6021], ["C", 0.9969, 0.8357, 0.6032], ["C", 0.9994, 0.3348, 0.6032], ["Si", 0.1669, 0.6677, 0.5607], ["Si", 0.333, 0.0005, 0.5607], ["Si", 0.1667, 0.168, 0.5608], ["Si", 0.3322, 0.5001, 0.5615], ["Si", 0.4993, 0.8327, 0.5606], ["Si", 0.4995, 0.3339, 0.561], ["Si", 0.6657, 0.6671, 0.5606], ["Si", 0.8324, 0.0, 0.5606], ["Si", 0.6666, 0.1677, 0.56], ["Si", 0.8327, 0.5001, 0.5601], ["Si", 0.9996, 0.8336, 0.5605], ["Si", 0.0006, 0.3335, 0.5607], ["C", 0.1667, 0.5, 0.5465], ["C", 0.3333, 0.8333, 0.5465], ["C", 0.1667, 1.0, 0.5465], ["C", 0.3333, 0.3333, 0.5465], ["C", 0.5, 0.6667, 0.5465], ["C", 0.5, 0.1667, 0.5465], ["C", 0.6667, 0.5, 0.5465], ["C", 0.8333, 0.8333, 0.5465], ["C", 0.6667, 1.0, 0.5465], ["C", 0.8333, 0.3333, 0.5465], ["C", 0.0, 0.6667, 0.5465], ["C", 0.0, 0.1667, 0.5465], ["Si", 0.1667, 0.5, 0.5039], ["Si", 0.3333, 0.8333, 0.5039], ["Si", 0.1667, 1.0, 0.5039], ["Si", 0.3333, 0.3333, 0.5039], ["Si", 0.5, 0.6667, 0.5039], ["Si", 0.5, 0.1667, 0.5039], ["Si", 0.6667, 0.5, 0.5039], ["Si", 0.8333, 0.8333, 0.5039], ["Si", 0.6667, 1.0, 0.5039], ["Si", 0.8333, 0.3333, 0.5039], ["Si", 0.0, 0.6667, 0.5039], ["Si", 0.0, 0.1667, 0.5039], ["C", 0.1667, 0.6667, 0.4897], ["C", 0.3333, 0.0, 0.4897], ["C", 0.1667, 0.1667, 0.4897], ["C", 0.3333, 0.5, 0.4897], ["C", 0.5, 0.8333, 0.4897], ["C", 0.5, 0.3333, 0.4897], ["C", 0.6667, 0.6667, 0.4897], ["C", 0.8333, 0.0, 0.4897], ["C", 0.6667, 0.1667, 0.4897], ["C", 0.8333, 0.5, 0.4897], ["C", 0.0, 0.8333, 0.4897], ["C", 0.0, 0.3333, 0.4897], ["Si", 0.1667, 0.6667, 0.4471], ["Si", 0.3333, 0.0, 0.4471], ["Si", 0.1667, 0.1667, 0.4471], ["Si", 0.3333, 0.5, 0.4471], ["Si", 0.5, 0.8333, 0.4471], ["Si", 0.5, 0.3333, 0.4471], ["Si", 0.6667, 0.6667, 0.4471], ["Si", 0.8333, 0.0, 0.4471], ["Si", 0.6667, 0.1667, 0.4471], ["Si", 0.8333, 0.5, 0.4471], ["Si", 0.0, 0.8333, 0.4471], ["Si", 0.0, 0.3333, 0.4471], ["C", 1.0, 0.5, 0.4331], ["C", 0.1667, 0.8333, 0.4331], ["C", 0.0, 0.0, 0.4331], ["C", 0.1667, 0.3333, 0.4331], ["C", 0.3333, 0.6667, 0.4331], ["C", 0.3333, 0.1667, 0.4331], ["C", 0.5, 0.5, 0.4331], ["C", 0.6667, 0.8333, 0.4331], ["C", 0.5, 1.0, 0.4331], ["C", 0.6667, 0.3333, 0.4331], ["C", 0.8333, 0.6667, 0.4331], ["C", 0.8333, 0.1667, 0.4331], ["Si", 1.0, 0.5, 0.3904], ["Si", 0.1667, 0.8333, 0.3904], ["Si", 0.0, 0.0, 0.3904], ["Si", 0.1667, 0.3333, 0.3904], ["Si", 0.3333, 0.6667, 0.3904], ["Si", 0.3333, 0.1667, 0.3904], ["Si", 0.5, 0.5, 0.3904], ["Si", 0.6667, 0.8333, 0.3904], ["Si", 0.5, 1.0, 0.3904], ["Si", 0.6667, 0.3333, 0.3904], ["Si", 0.8333, 0.6667, 0.3904], ["Si", 0.8333, 0.1667, 0.3904], ["C", 0.1667, 0.6667, 0.3762], ["C", 0.3333, 0.0, 0.3762], ["C", 0.1667, 0.1667, 0.3762], ["C", 0.3333, 0.5, 0.3762], ["C", 0.5, 0.8333, 0.3762], ["C", 0.5, 0.3333, 0.3762], ["C", 0.6667, 0.6667, 0.3762], ["C", 0.8333, 0.0, 0.3762], ["C", 0.6667, 0.1667, 0.3762], ["C", 0.8333, 0.5, 0.3762], ["C", 0.0, 0.8333, 0.3762], ["C", 0.0, 0.3333, 0.3762], ["H", 0.1667, 0.6667, 0.3521], ["H", 0.3333, 0.0, 0.3521], ["H", 0.1667, 0.1667, 0.3521], ["H", 0.3333, 0.5, 0.3521], ["H", 0.5, 0.8333, 0.3521], ["H", 0.5, 0.3333, 0.3521], ["H", 0.6667, 0.6667, 0.3521], ["H", 0.8333, 0.0, 0.3521], ["H", 0.6667, 0.1667, 0.3521], ["H", 0.8333, 0.5, 0.3521], ["H", 0.0, 0.8333, 0.3521], ["H", 0.0, 0.3333, 0.3521], ["Si", 0.0037, 0.505, 0.9989], ["Si", 0.1702, 0.8381, 0.0006], ["Si", 0.0027, 0.0043, 0.0009], ["Si", 0.1711, 0.3299, 0.9975], ["Si", 0.3347, 0.672, 0.9988], ["Si", 0.3331, 0.1627, 0.9983], ["Si", 0.5018, 0.5025, 0.0074], ["Si", 0.6696, 0.8424, 0.9979], ["Si", 0.5038, 0.004, 0.997], ["Si", 0.6716, 0.3361, 0.9992], ["Si", 0.8357, 0.6694, 0.0005], ["Si", 0.8392, 0.1723, 0.0004], ["C", 0.1685, 0.6693, 0.0142], ["C", 0.3387, 0.0023, 0.0139], ["C", 0.1706, 0.1675, 0.0144], ["C", 0.3339, 0.5024, 0.0128], ["C", 0.5022, 0.837, 0.0126], ["C", 0.5015, 0.3337, 0.0129], ["C", 0.6684, 0.6724, 0.0137], ["C", 0.8354, 0.0037, 0.0143], ["C", 0.6692, 0.169, 0.0133], ["C", 0.8356, 0.5022, 0.0142], ["C", 0.0015, 0.8361, 0.0143], ["C", 0.0065, 0.3381, 0.013], ["Si", 0.1669, 0.6672, 0.0566], ["Si", 0.3344, 0.0002, 0.0563], ["Si", 0.167, 0.1664, 0.0565], ["Si", 0.3324, 0.5003, 0.0569], ["Si", 0.5003, 0.8348, 0.0558], ["Si", 0.5, 0.3325, 0.0569], ["Si", 0.6673, 0.6686, 0.0572], ["Si", 0.8334, 0.0009, 0.0567], ["Si", 0.667, 0.1667, 0.0562], ["Si", 0.8343, 0.5002, 0.0566], ["Si", 0.0008, 0.8339, 0.0568], ["Si", 0.0012, 0.334, 0.0561], ["C", 0.1667, 0.5, 0.0708], ["C", 0.3333, 0.8333, 0.0708], ["C", 0.1667, 1.0, 0.0708], ["C", 0.3333, 0.3333, 0.0708], ["C", 0.5, 0.6667, 0.0708], ["C", 0.5, 0.1667, 0.0708], ["C", 0.6667, 0.5, 0.0708], ["C", 0.8333, 0.8333, 0.0708], ["C", 0.6667, 1.0, 0.0708], ["C", 0.8333, 0.3333, 0.0708], ["C", 0.0, 0.6667, 0.0708], ["C", 0.0, 0.1667, 0.0708], ["Si", 0.1667, 0.5, 0.1134], ["Si", 0.3333, 0.8333, 0.1134], ["Si", 0.1667, 1.0, 0.1134], ["Si", 0.3333, 0.3333, 0.1134], ["Si", 0.5, 0.6667, 0.1134], ["Si", 0.5, 0.1667, 0.1134], ["Si", 0.6667, 0.5, 0.1134], ["Si", 0.8333, 0.8333, 0.1134], ["Si", 0.6667, 1.0, 0.1134], ["Si", 0.8333, 0.3333, 0.1134], ["Si", 0.0, 0.6667, 0.1134], ["Si", 0.0, 0.1667, 0.1134], ["C", 0.1667, 0.6667, 0.1276], ["C", 0.3333, 0.0, 0.1276], ["C", 0.1667, 0.1667, 0.1276], ["C", 0.3333, 0.5, 0.1276], ["C", 0.5, 0.8333, 0.1276], ["C", 0.5, 0.3333, 0.1276], ["C", 0.6667, 0.6667, 0.1276], ["C", 0.8333, 0.0, 0.1276], ["C", 0.6667, 0.1667, 0.1276], ["C", 0.8333, 0.5, 0.1276], ["C", 0.0, 0.8333, 0.1276], ["C", 0.0, 0.3333, 0.1276], ["Si", 0.1667, 0.6667, 0.1702], ["Si", 0.3333, 0.0, 0.1702], ["Si", 0.1667, 0.1667, 0.1702], ["Si", 0.3333, 0.5, 0.1702], ["Si", 0.5, 0.8333, 0.1702], ["Si", 0.5, 0.3333, 0.1702], ["Si", 0.6667, 0.6667, 0.1702], ["Si", 0.8333, 0.0, 0.1702], ["Si", 0.6667, 0.1667, 0.1702], ["Si", 0.8333, 0.5, 0.1702], ["Si", 0.0, 0.8333, 0.1702], ["Si", 0.0, 0.3333, 0.1702], ["C", 1.0, 0.5, 0.1842], ["C", 0.1667, 0.8333, 0.1842], ["C", 0.0, 0.0, 0.1842], ["C", 0.1667, 0.3333, 0.1842], ["C", 0.3333, 0.6667, 0.1842], ["C", 0.3333, 0.1667, 0.1842], ["C", 0.5, 0.5, 0.1842], ["C", 0.6667, 0.8333, 0.1842], ["C", 0.5, 1.0, 0.1842], ["C", 0.6667, 0.3333, 0.1842], ["C", 0.8333, 0.6667, 0.1842], ["C", 0.8333, 0.1667, 0.1842], ["Si", 1.0, 0.5, 0.2269], ["Si", 0.1667, 0.8333, 0.2269], ["Si", 0.0, 0.0, 0.2269], ["Si", 0.1667, 0.3333, 0.2269], ["Si", 0.3333, 0.6667, 0.2269], ["Si", 0.3333, 0.1667, 0.2269], ["Si", 0.5, 0.5, 0.2269], ["Si", 0.6667, 0.8333, 0.2269], ["Si", 0.5, 1.0, 0.2269], ["Si", 0.6667, 0.3333, 0.2269], ["Si", 0.8333, 0.6667, 0.2269], ["Si", 0.8333, 0.1667, 0.2269], ["C", 0.1667, 0.6667, 0.2411], ["C", 0.3333, 0.0, 0.2411], ["C", 0.1667, 0.1667, 0.2411], ["C", 0.3333, 0.5, 0.2411], ["C", 0.5, 0.8333, 0.2411], ["C", 0.5, 0.3333, 0.2411], ["C", 0.6667, 0.6667, 0.2411], ["C", 0.8333, 0.0, 0.2411], ["C", 0.6667, 0.1667, 0.2411], ["C", 0.8333, 0.5, 0.2411], ["C", 0.0, 0.8333, 0.2411], ["C", 0.0, 0.3333, 0.2411], ["H", 0.1667, 0.6667, 0.2652], ["H", 0.3333, 0.0, 0.2652], ["H", 0.1667, 0.1667, 0.2652], ["H", 0.3333, 0.5, 0.2652], ["H", 0.5, 0.8333, 0.2652], ["H", 0.5, 0.3333, 0.2652], ["H", 0.6667, 0.6667, 0.2652], ["H", 0.8333, 0.0, 0.2652], ["H", 0.6667, 0.1667, 0.2652], ["H", 0.8333, 0.5, 0.2652], ["H", 0.0, 0.8333, 0.2652], ["H", 0.0, 0.3333, 0.2652], ["Hf", 0.2168, 0.3392, 0.8189], ["O", 0.8146, 0.6533, 0.653], ["O", 0.3534, 0.4496, 0.8536], ["O", 0.1615, 0.8584, 0.6543], ["O", 0.9358, 0.9016, 0.8598], ["Hf", 0.1561, 0.5093, 0.6812], ["Hf", 0.5169, 0.927, 0.8555], ["N", 0.8231, 0.67, 0.9623], ["O", 0.1235, 0.0564, 0.7737], ["O", 0.3235, 0.7511, 0.8395], ["O", 0.9482, 0.6329, 0.8319], ["O", 0.9763, 0.308, 0.7839], ["Hf", 0.0572, 0.8184, 0.8831], ["O", 0.0414, 0.9389, 0.9139], ["O", 0.8024, 0.2768, 0.8304], ["O", 0.2826, 0.1917, 0.8241], ["Hf", 0.9457, 0.1433, 0.6854], ["O", 0.6604, 0.117, 0.7786], ["O", 0.702, 0.4082, 0.9013], ["O", 0.777, 0.4473, 0.7906], ["N", 0.1245, 0.5981, 0.7769], ["O", 0.2769, 0.1802, 0.7095], ["O", 0.6797, 0.3368, 0.6543], ["Y", 0.3347, 0.0822, 0.7456], ["N", 0.8443, 0.223, 0.899], ["Hf", 0.1517, 0.0026, 0.6814], ["O", 0.1487, 0.8899, 0.7183], ["O", 0.1958, 0.5524, 0.9058], ["O", 0.5013, 0.7436, 0.8775], ["O", 0.187, 0.9315, 0.8474], ["O", 0.7427, 0.0611, 0.704], ["Hf", 0.3972, 0.0575, 0.9278], ["Hf", 0.077, 0.0029, 0.8208], ["Hf", 0.6578, 0.659, 0.6853], ["O", 0.9772, 0.9975, 0.7092], ["Hf", 0.9702, 0.4751, 0.812], ["O", 0.7366, 0.3451, 0.7106], ["Hf", 0.3759, 0.1264, 0.8584], ["N", 0.717, 0.9767, 0.8423], ["O", 0.906, 0.7059, 0.7618], ["Hf", 0.1797, 0.1553, 0.9343], ["N", 0.3244, 0.6816, 0.6579], ["Hf", 0.1161, 0.4271, 0.75], ["N", 0.8097, 0.9939, 0.7636], ["N", 0.3337, 0.149, 0.9603], ["Hf", 0.714, 0.7957, 0.8673], ["N", 0.6877, 0.8664, 0.9594], ["O", 0.5174, 0.0078, 0.6527], ["Hf", 0.3125, 0.7763, 0.7944], ["Hf", 0.9422, 0.9239, 0.7532], ["Hf", 0.6028, 0.2411, 0.8045], ["N", 0.5181, 0.0141, 0.9576], ["Hf", 0.784, 0.6423, 0.8072], ["O", 0.9906, 0.638, 0.9069], ["Hf", 0.4853, 0.8408, 0.6817], ["O", 0.2537, 0.8664, 0.9048], ["N", 0.5305, 0.4966, 0.7167], ["O", 0.5072, 0.2649, 0.7685], ["N", 0.5667, 0.3084, 0.846], ["Hf", 0.4621, 0.5967, 0.7494], ["O", 0.6198, 0.5923, 0.7762], ["Hf", 0.8519, 0.5111, 0.6805], ["Y", 0.6866, 0.4696, 0.7449], ["Hf", 0.2905, 0.5863, 0.8674], ["O", 0.8463, 0.1806, 0.9627], ["Hf", 0.1805, 0.695, 0.937], ["O", 0.3202, 0.1694, 0.6549], ["O", 0.3224, 0.6716, 0.9623], ["N", 0.9984, 0.5056, 0.6539], ["O", 0.7259, 0.6781, 0.9024], ["N", 0.0034, 0.5167, 0.9595], ["Hf", 0.6441, 0.1632, 0.6863], ["O", 0.4623, 0.0279, 0.8227], ["N", 0.4658, 0.7813, 0.7688], ["O", 0.1006, 0.2261, 0.8987], ["O", 0.1765, 0.8419, 0.9638], ["N", 0.1564, 0.3321, 0.66], ["O", 0.8195, 0.1708, 0.6535], ["O", 0.0089, 0.3022, 0.714], ["Y", 0.0341, 0.35, 0.9312], ["N", 0.1795, 0.315, 0.9596], ["Hf", 0.6201, 0.9653, 0.7459], ["O", 0.9994, 0.0151, 0.6536], ["Hf", 0.7124, 0.268, 0.8745], ["O", 0.0376, 0.5615, 0.7144], ["N", 0.286, 0.5084, 0.7175], ["Hf", 0.3556, 0.3753, 0.689], ["O", 0.8883, 0.8557, 0.8017], ["O", 0.6577, 0.6219, 0.8421], ["N", 0.3529, 0.1987, 0.8985], ["O", 0.7853, 0.951, 0.903], ["Hf", 0.8246, 0.513, 0.9383], ["Hf", 0.0795, 0.7181, 0.7446], ["O", 0.5801, 0.7717, 0.7139], ["Y", 0.541, 0.4498, 0.8808], ["N", 0.5359, 0.0729, 0.8873], ["Hf", 0.9259, 0.1178, 0.8746], ["O", 0.6499, 0.8265, 0.6557], ["O", 0.2401, 0.8835, 0.7721], ["N", 0.5042, 0.5074, 0.657], ["O", 0.0015, 0.006, 0.9636], ["N", 0.4825, 0.0033, 0.7133], ["O", 0.8189, 0.6446, 0.7081], ["Hf", 0.828, 0.1053, 0.8025], ["O", 0.1283, 0.4654, 0.8366], ["Hf", 0.6956, 0.0379, 0.9351], ["Hf", 0.8373, 0.8344, 0.9372], ["O", 0.6777, 0.3433, 0.9625], ["O", 0.2822, 0.4345, 0.7772], ["N", 0.0183, 0.158, 0.8293]]}, "structure_after_r2scan": {"lattice_angstrom": [[9.228, 5.328, 0.0], [-9.228, 5.328, 0.0], [0.0, 0.0, 44.394]], "sites_fractional": [["Si", 0.9983, 0.4993, 0.6167], ["Si", 0.1635, 0.8331, 0.6177], ["Si", 0.9976, 0.9998, 0.6161], ["Si", 0.1624, 0.3296, 0.6201], ["Si", 0.3278, 0.6654, 0.6189], ["Si", 0.3299, 0.1654, 0.6181], ["Si", 0.4966, 0.4984, 0.6187], ["Si", 0.6621, 0.8291, 0.6175], ["Si", 0.4994, 0.9992, 0.6155], ["Si", 0.6653, 0.3322, 0.6171], ["Si", 0.8278, 0.6625, 0.6163], ["Si", 0.8295, 0.1674, 0.6166], ["C", 0.1647, 0.6677, 0.6033], ["C", 0.3319, 0.9996, 0.6036], ["C", 0.1647, 0.1662, 0.6034], ["C", 0.3289, 0.4981, 0.6047], ["C", 0.497, 0.8306, 0.6034], ["C", 0.4978, 0.3318, 0.6041], ["C", 0.663, 0.665, 0.6031], ["C", 0.8291, 0.9984, 0.6038], ["C", 0.6643, 0.1665, 0.6025], ["C", 0.8306, 0.4981, 0.6026], ["C", 0.9959, 0.8314, 0.6034], ["C", 0.9984, 0.3313, 0.6035], ["Si", 0.1667, 0.667, 0.5608], ["Si", 0.333, 1.0, 0.5608], ["Si", 0.1667, 0.1674, 0.5609], ["Si", 0.332, 0.4993, 0.5616], ["Si", 0.4991, 0.832, 0.5607], ["Si", 0.4995, 0.333, 0.5611], ["Si", 0.6657, 0.6663, 0.5607], ["Si", 0.8324, 0.9995, 0.5607], ["Si", 0.6664, 0.1671, 0.5602], ["Si", 0.8327, 0.4995, 0.5604], ["Si", 0.9993, 0.8327, 0.5606], ["Si", 0.0003, 0.333, 0.5609], ["C", 0.1667, 0.5, 0.5465], ["C", 0.3333, 0.8333, 0.5465], ["C", 0.1667, 1.0, 0.5465], ["C", 0.3333, 0.3333, 0.5465], ["C", 0.5, 0.6667, 0.5465], ["C", 0.5, 0.1667, 0.5465], ["C", 0.6667, 0.5, 0.5465], ["C", 0.8333, 0.8333, 0.5465], ["C", 0.6667, 1.0, 0.5465], ["C", 0.8333, 0.3333, 0.5465], ["C", 0.0, 0.6667, 0.5465], ["C", 0.0, 0.1667, 0.5465], ["Si", 0.1667, 0.5, 0.5039], ["Si", 0.3333, 0.8333, 0.5039], ["Si", 0.1667, 1.0, 0.5039], ["Si", 0.3333, 0.3333, 0.5039], ["Si", 0.5, 0.6667, 0.5039], ["Si", 0.5, 0.1667, 0.5039], ["Si", 0.6667, 0.5, 0.5039], ["Si", 0.8333, 0.8333, 0.5039], ["Si", 0.6667, 1.0, 0.5039], ["Si", 0.8333, 0.3333, 0.5039], ["Si", 0.0, 0.6667, 0.5039], ["Si", 0.0, 0.1667, 0.5039], ["C", 0.1667, 0.6667, 0.4897], ["C", 0.3333, 0.0, 0.4897], ["C", 0.1667, 0.1667, 0.4897], ["C", 0.3333, 0.5, 0.4897], ["C", 0.5, 0.8333, 0.4897], ["C", 0.5, 0.3333, 0.4897], ["C", 0.6667, 0.6667, 0.4897], ["C", 0.8333, 0.0, 0.4897], ["C", 0.6667, 0.1667, 0.4897], ["C", 0.8333, 0.5, 0.4897], ["C", 0.0, 0.8333, 0.4897], ["C", 0.0, 0.3333, 0.4897], ["Si", 0.1667, 0.6667, 0.4471], ["Si", 0.3333, 0.0, 0.4471], ["Si", 0.1667, 0.1667, 0.4471], ["Si", 0.3333, 0.5, 0.4471], ["Si", 0.5, 0.8333, 0.4471], ["Si", 0.5, 0.3333, 0.4471], ["Si", 0.6667, 0.6667, 0.4471], ["Si", 0.8333, 0.0, 0.4471], ["Si", 0.6667, 0.1667, 0.4471], ["Si", 0.8333, 0.5, 0.4471], ["Si", 0.0, 0.8333, 0.4471], ["Si", 0.0, 0.3333, 0.4471], ["C", 1.0, 0.5, 0.4331], ["C", 0.1667, 0.8333, 0.4331], ["C", 0.0, 0.0, 0.4331], ["C", 0.1667, 0.3333, 0.4331], ["C", 0.3333, 0.6667, 0.4331], ["C", 0.3333, 0.1667, 0.4331], ["C", 0.5, 0.5, 0.4331], ["C", 0.6667, 0.8333, 0.4331], ["C", 0.5, 1.0, 0.4331], ["C", 0.6667, 0.3333, 0.4331], ["C", 0.8333, 0.6667, 0.4331], ["C", 0.8333, 0.1667, 0.4331], ["Si", 1.0, 0.5, 0.3904], ["Si", 0.1667, 0.8333, 0.3904], ["Si", 0.0, 0.0, 0.3904], ["Si", 0.1667, 0.3333, 0.3904], ["Si", 0.3333, 0.6667, 0.3904], ["Si", 0.3333, 0.1667, 0.3904], ["Si", 0.5, 0.5, 0.3904], ["Si", 0.6667, 0.8333, 0.3904], ["Si", 0.5, 1.0, 0.3904], ["Si", 0.6667, 0.3333, 0.3904], ["Si", 0.8333, 0.6667, 0.3904], ["Si", 0.8333, 0.1667, 0.3904], ["C", 0.1667, 0.6667, 0.3762], ["C", 0.3333, 0.0, 0.3762], ["C", 0.1667, 0.1667, 0.3762], ["C", 0.3333, 0.5, 0.3762], ["C", 0.5, 0.8333, 0.3762], ["C", 0.5, 0.3333, 0.3762], ["C", 0.6667, 0.6667, 0.3762], ["C", 0.8333, 0.0, 0.3762], ["C", 0.6667, 0.1667, 0.3762], ["C", 0.8333, 0.5, 0.3762], ["C", 0.0, 0.8333, 0.3762], ["C", 0.0, 0.3333, 0.3762], ["H", 0.1667, 0.6667, 0.3521], ["H", 0.3333, 0.0, 0.3521], ["H", 0.1667, 0.1667, 0.3521], ["H", 0.3333, 0.5, 0.3521], ["H", 0.5, 0.8333, 0.3521], ["H", 0.5, 0.3333, 0.3521], ["H", 0.6667, 0.6667, 0.3521], ["H", 0.8333, 0.0, 0.3521], ["H", 0.6667, 0.1667, 0.3521], ["H", 0.8333, 0.5, 0.3521], ["H", 0.0, 0.8333, 0.3521], ["H", 0.0, 0.3333, 0.3521], ["Si", 0.0017, 0.5017, 0.9988], ["Si", 0.173, 0.8367, 0.9999], ["Si", 0.0023, 0.0019, 0.0011], ["Si", 0.1701, 0.3272, 0.9974], ["Si", 0.3346, 0.6687, 0.9991], ["Si", 0.3332, 0.1609, 0.9985], ["Si", 0.502, 0.5009, 0.0071], ["Si", 0.6692, 0.8393, 0.9981], ["Si", 0.5042, 0.0018, 0.9976], ["Si", 0.6712, 0.3351, 0.9996], ["Si", 0.8358, 0.6664, 0.0009], ["Si", 0.8369, 0.1689, 0.0002], ["C", 0.1681, 0.6672, 0.014], ["C", 0.3388, 0.0006, 0.0141], ["C", 0.1701, 0.1655, 0.0145], ["C", 0.3336, 0.4998, 0.013], ["C", 0.5016, 0.8343, 0.013], ["C", 0.5011, 0.3323, 0.0132], ["C", 0.6685, 0.6702, 0.0139], ["C", 0.8354, 0.0019, 0.0144], ["C", 0.6691, 0.1678, 0.0135], ["C", 0.8356, 0.5002, 0.0147], ["C", 0.0034, 0.8345, 0.014], ["C", 0.005, 0.3352, 0.0128], ["Si", 0.1667, 0.6669, 0.0563], ["Si", 0.3342, 0.9997, 0.0563], ["Si", 0.1668, 0.166, 0.0565], ["Si", 0.3324, 0.4997, 0.0569], ["Si", 0.5002, 0.8342, 0.0559], ["Si", 0.4998, 0.3322, 0.057], ["Si", 0.667, 0.668, 0.0572], ["Si", 0.8334, 0.0006, 0.0566], ["Si", 0.667, 0.1666, 0.0562], ["Si", 0.8344, 0.4998, 0.0567], ["Si", 0.0013, 0.8335, 0.0565], ["Si", 0.0008, 0.3334, 0.0559], ["C", 0.1667, 0.5, 0.0708], ["C", 0.3333, 0.8333, 0.0708], ["C", 0.1667, 1.0, 0.0708], ["C", 0.3333, 0.3333, 0.0708], ["C", 0.5, 0.6667, 0.0708], ["C", 0.5, 0.1667, 0.0708], ["C", 0.6667, 0.5, 0.0708], ["C", 0.8333, 0.8333, 0.0708], ["C", 0.6667, 1.0, 0.0708], ["C", 0.8333, 0.3333, 0.0708], ["C", 0.0, 0.6667, 0.0708], ["C", 0.0, 0.1667, 0.0708], ["Si", 0.1667, 0.5, 0.1134], ["Si", 0.3333, 0.8333, 0.1134], ["Si", 0.1667, 1.0, 0.1134], ["Si", 0.3333, 0.3333, 0.1134], ["Si", 0.5, 0.6667, 0.1134], ["Si", 0.5, 0.1667, 0.1134], ["Si", 0.6667, 0.5, 0.1134], ["Si", 0.8333, 0.8333, 0.1134], ["Si", 0.6667, 1.0, 0.1134], ["Si", 0.8333, 0.3333, 0.1134], ["Si", 0.0, 0.6667, 0.1134], ["Si", 0.0, 0.1667, 0.1134], ["C", 0.1667, 0.6667, 0.1276], ["C", 0.3333, 0.0, 0.1276], ["C", 0.1667, 0.1667, 0.1276], ["C", 0.3333, 0.5, 0.1276], ["C", 0.5, 0.8333, 0.1276], ["C", 0.5, 0.3333, 0.1276], ["C", 0.6667, 0.6667, 0.1276], ["C", 0.8333, 0.0, 0.1276], ["C", 0.6667, 0.1667, 0.1276], ["C", 0.8333, 0.5, 0.1276], ["C", 0.0, 0.8333, 0.1276], ["C", 0.0, 0.3333, 0.1276], ["Si", 0.1667, 0.6667, 0.1702], ["Si", 0.3333, 0.0, 0.1702], ["Si", 0.1667, 0.1667, 0.1702], ["Si", 0.3333, 0.5, 0.1702], ["Si", 0.5, 0.8333, 0.1702], ["Si", 0.5, 0.3333, 0.1702], ["Si", 0.6667, 0.6667, 0.1702], ["Si", 0.8333, 0.0, 0.1702], ["Si", 0.6667, 0.1667, 0.1702], ["Si", 0.8333, 0.5, 0.1702], ["Si", 0.0, 0.8333, 0.1702], ["Si", 0.0, 0.3333, 0.1702], ["C", 1.0, 0.5, 0.1842], ["C", 0.1667, 0.8333, 0.1842], ["C", 0.0, 0.0, 0.1842], ["C", 0.1667, 0.3333, 0.1842], ["C", 0.3333, 0.6667, 0.1842], ["C", 0.3333, 0.1667, 0.1842], ["C", 0.5, 0.5, 0.1842], ["C", 0.6667, 0.8333, 0.1842], ["C", 0.5, 1.0, 0.1842], ["C", 0.6667, 0.3333, 0.1842], ["C", 0.8333, 0.6667, 0.1842], ["C", 0.8333, 0.1667, 0.1842], ["Si", 1.0, 0.5, 0.2269], ["Si", 0.1667, 0.8333, 0.2269], ["Si", 0.0, 0.0, 0.2269], ["Si", 0.1667, 0.3333, 0.2269], ["Si", 0.3333, 0.6667, 0.2269], ["Si", 0.3333, 0.1667, 0.2269], ["Si", 0.5, 0.5, 0.2269], ["Si", 0.6667, 0.8333, 0.2269], ["Si", 0.5, 1.0, 0.2269], ["Si", 0.6667, 0.3333, 0.2269], ["Si", 0.8333, 0.6667, 0.2269], ["Si", 0.8333, 0.1667, 0.2269], ["C", 0.1667, 0.6667, 0.2411], ["C", 0.3333, 0.0, 0.2411], ["C", 0.1667, 0.1667, 0.2411], ["C", 0.3333, 0.5, 0.2411], ["C", 0.5, 0.8333, 0.2411], ["C", 0.5, 0.3333, 0.2411], ["C", 0.6667, 0.6667, 0.2411], ["C", 0.8333, 0.0, 0.2411], ["C", 0.6667, 0.1667, 0.2411], ["C", 0.8333, 0.5, 0.2411], ["C", 0.0, 0.8333, 0.2411], ["C", 0.0, 0.3333, 0.2411], ["H", 0.1667, 0.6667, 0.2652], ["H", 0.3333, 0.0, 0.2652], ["H", 0.1667, 0.1667, 0.2652], ["H", 0.3333, 0.5, 0.2652], ["H", 0.5, 0.8333, 0.2652], ["H", 0.5, 0.3333, 0.2652], ["H", 0.6667, 0.6667, 0.2652], ["H", 0.8333, 0.0, 0.2652], ["H", 0.6667, 0.1667, 0.2652], ["H", 0.8333, 0.5, 0.2652], ["H", 0.0, 0.8333, 0.2652], ["H", 0.0, 0.3333, 0.2652], ["Hf", 0.2111, 0.3153, 0.8187], ["O", 0.8122, 0.6454, 0.6535], ["O", 0.3486, 0.4246, 0.8535], ["O", 0.16, 0.8488, 0.6543], ["O", 0.9338, 0.8852, 0.8605], ["Hf", 0.1573, 0.4994, 0.6814], ["Hf", 0.5131, 0.9005, 0.8569], ["N", 0.8236, 0.665, 0.9629], ["O", 0.1149, 0.0285, 0.7734], ["O", 0.3206, 0.7232, 0.8402], ["O", 0.9417, 0.6064, 0.8329], ["O", 0.9763, 0.2854, 0.7846], ["Hf", 0.052, 0.8, 0.8834], ["O", 0.0436, 0.9264, 0.9144], ["O", 0.7982, 0.2519, 0.8308], ["O", 0.2759, 0.1667, 0.8246], ["Hf", 0.9419, 0.1288, 0.6852], ["O", 0.6555, 0.089, 0.7793], ["O", 0.699, 0.3863, 0.9011], ["O", 0.7735, 0.4226, 0.7908], ["N", 0.1239, 0.5793, 0.7783], ["O", 0.2711, 0.1629, 0.7099], ["O", 0.6782, 0.3297, 0.6547], ["Y", 0.3331, 0.0635, 0.745], ["N", 0.8392, 0.2001, 0.8993], ["Hf", 0.1466, 0.9879, 0.6818], ["O", 0.1376, 0.8718, 0.7191], ["O", 0.1948, 0.5361, 0.9067], ["O", 0.4991, 0.7158, 0.8783], ["O", 0.1798, 0.9057, 0.8471], ["O", 0.7355, 0.0382, 0.7026], ["Hf", 0.3845, 0.0355, 0.9295], ["Hf", 0.0715, 0.9781, 0.8201], ["Hf", 0.6526, 0.6449, 0.6855], ["O", 0.9703, 0.9796, 0.7088], ["Hf", 0.9675, 0.4526, 0.8124], ["O", 0.7397, 0.3327, 0.7106], ["Hf", 0.3691, 0.0988, 0.8586], ["N", 0.7132, 0.9525, 0.8433], ["O", 0.9061, 0.6821, 0.7628], ["Hf", 0.178, 0.1487, 0.9345], ["N", 0.3236, 0.6718, 0.6583], ["Hf", 0.1113, 0.4079, 0.7501], ["N", 0.8052, 0.9685, 0.7633], ["N", 0.3328, 0.1449, 0.9606], ["Hf", 0.7128, 0.7725, 0.8682], ["N", 0.6878, 0.8598, 0.9598], ["O", 0.5154, 0.0006, 0.6529], ["Hf", 0.3162, 0.7612, 0.7953], ["Hf", 0.9367, 0.8968, 0.752], ["Hf", 0.6015, 0.217, 0.8044], ["N", 0.5187, 0.0084, 0.9584], ["Hf", 0.7792, 0.6172, 0.8073], ["O", 0.9888, 0.6192, 0.9067], ["Hf", 0.488, 0.8318, 0.6809], ["O", 0.2492, 0.8462, 0.9041], ["N", 0.5259, 0.4768, 0.7165], ["O", 0.5054, 0.2428, 0.769], ["N", 0.5597, 0.2797, 0.8462], ["Hf", 0.4558, 0.5738, 0.7497], ["O", 0.6152, 0.5691, 0.7767], ["Hf", 0.8495, 0.501, 0.6804], ["Y", 0.6824, 0.4492, 0.745], ["Hf", 0.2853, 0.5598, 0.8678], ["O", 0.8379, 0.1707, 0.9625], ["Hf", 0.1783, 0.679, 0.9366], ["O", 0.3175, 0.1619, 0.6553], ["O", 0.3219, 0.6632, 0.9626], ["N", 0.0004, 0.5014, 0.6547], ["O", 0.7377, 0.6615, 0.9037], ["N", 0.9978, 0.5099, 0.9594], ["Hf", 0.6445, 0.1519, 0.6864], ["O", 0.4584, 0.9992, 0.8236], ["N", 0.465, 0.76, 0.7695], ["O", 0.0976, 0.2134, 0.8987], ["O", 0.1901, 0.8415, 0.9628], ["N", 0.1529, 0.3221, 0.6601], ["O", 0.8187, 0.1649, 0.6539], ["O", 0.0008, 0.2805, 0.7149], ["Y", 0.0237, 0.336, 0.9311], ["N", 0.175, 0.3079, 0.9596], ["Hf", 0.6171, 0.9426, 0.7457], ["O", 0.9994, 0.0063, 0.6536], ["Hf", 0.7087, 0.245, 0.8745], ["O", 0.039, 0.5452, 0.7156], ["N", 0.2806, 0.4882, 0.7179], ["Hf", 0.3516, 0.3573, 0.6883], ["O", 0.8804, 0.8305, 0.8022], ["O", 0.6595, 0.5987, 0.8433], ["N", 0.3497, 0.1771, 0.8984], ["O", 0.7812, 0.9317, 0.9034], ["Hf", 0.8183, 0.5087, 0.9372], ["Hf", 0.0821, 0.7006, 0.7458], ["O", 0.5707, 0.7525, 0.7138], ["Y", 0.5347, 0.4235, 0.8801], ["N", 0.5325, 0.048, 0.8891], ["Hf", 0.9237, 0.0965, 0.8744], ["O", 0.6497, 0.8171, 0.6555], ["O", 0.245, 0.8666, 0.772], ["N", 0.4993, 0.4979, 0.6571], ["O", 0.0006, 0.0006, 0.9638], ["N", 0.4818, 0.991, 0.7138], ["O", 0.8126, 0.63, 0.709], ["Hf", 0.8243, 0.0789, 0.8025], ["O", 0.1201, 0.437, 0.8381], ["Hf", 0.6882, 0.0248, 0.9343], ["Hf", 0.839, 0.8281, 0.9378], ["O", 0.6774, 0.3452, 0.9631], ["O", 0.2792, 0.414, 0.7774], ["N", 0.0139, 0.1333, 0.8294]]}, "definitions": "The barrier for holes is the channel's valence edge less the insulator's, and that for electrons is the insulator's conduction edge less the channel's. By our own rule, the glass's valence edge passes over one filled level for every 20 anions, which in oxides usually puts it 0.2 to 0.7 eV under the highest, and with nitrogen can put it further. Its conduction edge passes over up to as many empty levels that are spread over fewer than ten atoms.", "run_times": ["r²SCAN and HSE06 on the channel's crystal (8 atoms): 8 s on 16 vCPUs (Intel Xeon).", "melt, quench and vibrations of the glass with PET-MAD, 6 runs (105 atoms): 1,625 to 1,738 s each on 4 vCPUs (AMD EPYC).", "r²SCAN relaxation of the glass in the DFT code, 6 runs (105 atoms): 248 to 1,075 s each on 16 vCPUs (AMD EPYC, Intel Xeon).", "levels of the glass in the DFT code, once with HSE06 and twice with dielectric-dependent PBE0, 6 runs (105 atoms): 567 to 941 s each on 16 vCPUs (AMD EPYC).", "melt and quench of the insulator on the channel with PET-MAD, 10 runs (278 atoms): 1,010 to 2,193 s each on 16 vCPUs (AMD EPYC, Intel Xeon).", "r²SCAN relaxation of the stack in the DFT code, 10 runs (374 atoms): 303 to 658 s each on 16 vCPUs (AMD EPYC, Intel Xeon)."]}